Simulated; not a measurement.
{"title": "Selective deposition: a molecule's loss from a full layer of PhCOOH [benzoic acid] on amorphous Al₂O₃ with 7.2 OH per nm², by heat", "notation": "A star marks what is bound to the surface. Where an atom or a bond is called the face's, it may be the layer's.", "scope": "Only a few sorts of loss were searched, and “the by-product” is whatever leaves the layer. The molecule's going back as it came isn't among them. A step that takes a proton of the face's was tried only for a molecule with one nearby. No other isomer of what leaves was searched.", "series": [{"series": "Selective deposition: a molecule's loss from a layer of PhCOOH [benzoic acid] on each surface, by heat", "what_changes": "the surface"}, {"series": "Selective deposition: a molecule's loss from a layer of each inhibitor on amorphous Al₂O₃ with 7.2 OH per nm², by heat", "what_changes": "the inhibitor"}], "method": {"slab": "The slab was cut from a glass that the learned potential PET-MAD-S 1.6 quenched from the melt, and that r²SCAN+rVV10 relaxed to zero stress. Its lower part is held, and carries three split water molecules. That potential placed the water, and annealed the slab, and r²SCAN+rVV10 then chose among several forms. It carries a layer of C₇H₅O₂ from PhCOOH, held by O–Al bonds, in place of some of the face's OH (PhCOOH + OH* → C₇H₅O₂* + H₂O), with 5 in the cell, or 4.5 per nm². Learned potentials proposed that packing, and it's full by our own criterion. For each sort of loss up to three molecules were tried, from the half that the potential finds better held (or the nearest pairs, for a disulfide), and the easiest is given. A weaker one may go sooner, and the last ones later. For this record DFT relaxed all but the 52 held atoms of the slab's 171 (Al₃₆C₃₅H₃₄O₆₆), in a periodic cell of 10.36 by 10.70 Å at 90° (1.11 nm²) that is 32.5 Å high.", "dft": "Plane-wave PAW DFT, with a cutoff of 540 eV (around which the plane waves fade out), the Γ point alone, Gaussian smearing of 0.01 eV and a dipole correction. Each gas is one molecule in a box, at the same cutoff. Structures were converged on r²SCAN+rVV10's own forces, to 0.03 eV/Å unless a doubt says otherwise, by our optimiser, in which a learned potential only chooses the next point. Each energy is then a single point with a search for lower electronic states, magnetic ones included. The values in HSE06-D3(BJ), optB88-vdW, rev-vdW-DF2 and ωB97M-V are such single points on r²SCAN+rVV10's structures, and not those methods' own minima or saddles.", "search_for_reactions": "The sorts of reaction were chosen by rule, from the molecule's groups and the face's sites. Each was searched with the potential PET-MAD (PET-MAD-S 1.6, learned from r²SCAN without spin), with D3(BJ) added, from many conformers at a few sites of each kind, by climbing from half-made bonds and by driving them. DFT followed the likeliest paths of the likeliest sorts, going by their tops and by how firmly their products are held. A product is its own path's, and a lower one may lie at another site. A saddle has a negative curvature in DFT, and was followed down on both sides. No barrier was searched for between the layer and a path's own start. A lower path, or another reaction altogether, may exist.", "warnings": "The optimiser's points go through the program's interface for dynamics, which can warn of a trajectory's energy whenever the search jumps to an unrelated structure. A real change of electronic state at a given structure shows against its single point, and is then listed as a doubt.", "states": "All of these are r²SCAN+rVV10's, unless a key names another method. An atom's number is its place in the cell, and a bonded neighbour is any atom within about 1.3 times the sum of the covalent radii, which at a saddle can be a mere contact. Energies count from the surface before the step, with any arriving gas far away. An imaginary wavenumber is from DFT's curvature along a direction that the optimiser's model gave, so its size is a lower limit. A slab's gap and edges are those of the whole thin slab at its k-points, surface states and underside included, so they aren't the material's own. Where a molecule has no bound empty level, its LUMO is a state of its box. The dipole is the whole cell's, and is positive where its positive end is on top. Lists of vibrations hold the other atoms still, and so can give a smaller imaginary one. Positions are those of the molecule and the atoms that hold it, with the vacuum along +z."}, "known_errors": ["This method's transition states missed our check against measurements: r²SCAN+rVV10 put 18 of 19, mostly of small molecules on silicon and metals, lower against the gas than experiments do, and was off by 0.38 eV on average (76% of their mean size, or 3.7 decades in a rate at 250 °C), and rev-vdW-DF2 by 0.30 eV (59%). A second check judged r²SCAN+rVV10's mean errors by pass marks that we fixed beforehand. Its measurements are mostly of small molecules, and its desorptions mostly of weakly bound ones, near 200 K. The 55 free-energy barriers to desorption from metals were 22% off, mostly too high, which passes, but is no better than guessing one value for all (rev-vdW-DF2 was 30% off, mostly too low, and misses). Without Au and Ag r²SCAN+rVV10's error is 32%, which would miss. The 31 on bare oxides and graphite were 18% off, which passes (rev-vdW-DF2 was 29% off, and misses). The 20 prefactors of desorption were 1.5 decades off, mostly too high, which only just passes, but is no better than guessing one value for all. The 16 free-energy barriers to a first reaction on metals were 26% off, mostly too low, which misses (rev-vdW-DF2 was 26% off, mostly too low, and misses). The 14 free-energy barriers to a layer's decomposition on metals were 51% off, mostly too high, which misses, and is no better than guessing one value for all (rev-vdW-DF2 was 50% off, and misses). The worst was four times too high, in a perfect layer that left its fragments no free site, and 3 more layers gave no value. The 10 chances that a precursor reacts at a collision were 4.2 decades off, too high in 8, which misses, and is no better than guessing one value for all (rev-vdW-DF2 was 4.0 decades off, too high in 8, and misses). About half of those references are our estimates from the dose that saturates a face, whereas the calculation is for its best site. The 12 chances that H₂ or CH₄ reacts at a collision with a metal were 1.6 decades off, too high in 12, which passes (rev-vdW-DF2 was 1.0 decades off, too high in 10, and passes). The 43 full layers' densities were 27% off, which misses. On metals the outcome was right for 42 of 43 molecules that react on heating, and 18 of 27 that leave whole, which misses. Another 5 of its slowest cases hadn't ended. No rate was checked for a precursor of Mo, Ru or Hf, on a native oxide, or for any precursor on a layer.", "Outside the rates, energies are electronic ones, extrapolated to no smearing, with no zero-point, thermal or entropy terms and no spin–orbit coupling. They hold for this slab and coverage, and the slab's size wasn't varied for this case.", "The layer is one small, perfect patch, and its neighbours' rearranging adds noise to every energy. A molecule beside a gap, a step or an earlier loss may go much sooner. One that has made further bonds to the face or to its neighbours, which this layer leaves out, may go much later.", "These are calculated steps on ideal slabs, and no forecast of whether or where a film grows, even where the methods agree. A rule that we built on such steps called 22 of 50 published cases of selective deposition rightly (44%), where always saying “no selectivity” gets 25.", "The Al₂O₃ slab isn't in its lowest form. The values here count from the slab as it was prepared, unless they say otherwise."], "doubts": ["This is one patch of 1.1 nm² of one glass, whose sites differ from each other and from other patches'.", "Some of these results are doubtful; see the notes after them."], "reactions": [{"sort": "leaving with a proton of the face's", "equation": "C₇H₅O₂* + H* → PhCOOH", "reacting_bonds": {"where_the_path's_search_began": "with the proton of an OH bonded to two Al, for the first molecule that was tried", "bonds_to_form": ["H101–O104"], "bonds_to_break": ["O84–H101"], "bonds_free_to_break_or_stay": ["O102–Al72"]}, "outcome": "One saddle was found on the path.", "doubts": ["Some of these results are doubtful; see the notes after them."], "values": [{"quantity": "energy of the highest saddle, from the surface before it", "eV": {"r²SCAN+rVV10": 1.22, "HSE06-D3(BJ)": 1.29, "optB88-vdW": 1.2, "rev-vdW-DF2": 1.22, "ωB97M-V": 1.18}, "agreement": "The slab's 5 methods with dispersion agree on the sign, and span 0.11 eV, or 9% of r²SCAN+rVV10's value."}, {"quantity": "reaction energy with all the products on the surface, from the surface before it", "eV": {"r²SCAN+rVV10": 1.03, "HSE06-D3(BJ)": 1.1, "optB88-vdW": 1.0, "rev-vdW-DF2": 1.02, "ωB97M-V": 1.0}, "agreement": "The slab's 5 methods with dispersion agree on the sign, and span 0.10 eV, or 10% of r²SCAN+rVV10's value."}, {"quantity": "reaction energy with the by-product in the gas, from the surface before it", "eV": {"r²SCAN+rVV10": 1.59, "HSE06-D3(BJ)": 1.53, "optB88-vdW": 1.7, "rev-vdW-DF2": 1.37, "ωB97M-V": 1.69}, "agreement": "The slab's 5 methods with dispersion agree on the sign, and span 0.33 eV, or 21% of r²SCAN+rVV10's value."}, {"quantity": "desorption energy of the by-product, which includes the surface's relaxation afterwards, with no barrier searched for", "eV": {"r²SCAN+rVV10": 0.56, "HSE06-D3(BJ)": 0.43, "optB88-vdW": 0.69, "rev-vdW-DF2": 0.34, "ωB97M-V": 0.69}, "agreement": "The slab's 5 methods with dispersion agree on the sign, and span 0.35 eV, or 62% of r²SCAN+rVV10's value."}], "states": [{"state": "the path's start", "is": "a minimum", "energy_eV": 0.25, "lengths_Å": {"H101–O104": 1.57, "O84–H101": 1.01, "O102–Al72": 1.94}, "other_bonds_since_the_reactants": "Al55–O84 parted"}, {"state": "the saddle", "is": "a saddle", "energy_eV": 1.22, "lengths_Å": {"H101–O104": 0.97, "O84–H101": 2.82, "O102–Al72": 2.05}, "angles_deg": {"O84–H101–O104": 94}, "imaginary_wavenumber_per_cm": 588, "bonded_neighbours_Å": {"Al72": "O84 1.74, O75 1.83, O81 1.88, O57 1.90, O102 2.05", "O84": "Al82 1.73, Al72 1.74", "H101": "O104 0.97", "O102": "C103 1.22, Al72 2.05", "O104": "H101 0.97, C103 1.34"}, "bader_charges_e": {"Al72": 2.59, "O84": -1.68, "H101": 0.64, "O102": -1.27, "O104": -1.21}, "gap_eV": {"r²SCAN+rVV10": 2.44, "HSE06-D3(BJ)": 3.65}, "dipole_e_Å": 1.04, "other_bonds_since_the_reactants": "O73–Al82 parted"}, {"state": "the path's end", "is": "a minimum", "energy_eV": 1.03, "lengths_Å": {"H101–O104": 0.97, "O84–H101": 3.52, "O102–Al72": 2.04}, "bonded_neighbours_Å": {"Al72": "O84 1.75, O75 1.84, O81 1.88, O57 1.89, O102 2.04", "O84": "Al82 1.73, Al72 1.75", "H101": "O104 0.97", "O102": "C103 1.22, Al72 2.04", "O104": "H101 0.97, C103 1.32"}, "bader_charges_e": {"Al72": 2.59, "O84": -1.68, "H101": 0.62, "O102": -1.28, "O104": -1.16}, "gap_eV": {"r²SCAN+rVV10": 2.37, "HSE06-D3(BJ)": 3.57}, "dipole_e_Å": 1.15, "other_bonds_since_the_reactants": "O73–Al82 parted"}, {"state": "the surface after the step", "is": "a minimum", "bonded_neighbours_Å": {"Al72": "O84 1.71, O57 1.79, O75 1.80, O81 1.85", "O84": "Al72 1.71, Al82 1.74"}, "bader_charges_e": {"Al72": 2.58, "O84": -1.68}, "gap_eV": {"r²SCAN+rVV10": 2.74, "HSE06-D3(BJ)": 3.95}, "band_edges_from_the_vacuum_eV": {"r²SCAN+rVV10": {"highest_filled": -5.11, "lowest_empty": -2.37}, "HSE06-D3(BJ)": {"highest_filled": -5.94, "lowest_empty": -1.99}}, "dipole_e_Å": 0.63, "other_bonds_since_the_reactants": "Al55–O84 and O73–Al82 parted"}, {"state": "the leaving gas", "is": "a molecule of C₇H₆O₂", "lengths_Å": {"H101–O104": 0.97}, "bonded_neighbours_Å": {"H101": "O104 0.97", "O102": "C103 1.21", "O104": "H101 0.97, C103 1.36"}, "bader_charges_e": {"H101": 0.6, "O102": -1.22, "O104": -1.15}, "homo_lumo_gap_eV": {"r²SCAN+rVV10": 4.55, "HSE06-D3(BJ)": 5.33}}], "vibrations_at_its_top": {"method": "r²SCAN+rVV10, harmonic, with imaginary wavenumbers written as negative", "moving_atoms": "C7H6O3", "zero_point_energy_less_the_reactants_eV": -0.04, "wavenumbers_per_cm": [3638, 3194, 3188, 3178, 3168, 3150, 1697, 1635, 1615, 1515, 1478, 1380, 1337, 1322, 1192, 1179, 1140, 1104, 1063, 1046, 1021, 1008, 995, 954, 862, 813, 806, 790, 707, 685, 667, 628, 553, 445, 429, 421, 402, 298, 253, 217, 189, 140, 116, 102, 90, 78, 41, -588]}, "positions_Å": {"the saddle": "O57 2.75 8.54 12.98; Al72 2.88 8.35 14.86; O75 3.45 6.61 14.78; O81 1.04 8.18 15.20; Al82 4.99 10.73 14.27; O84 3.66 9.91 14.99; H101 5.55 9.46 17.03; O102 3.04 8.23 16.90; C103 3.96 8.51 17.66; O104 5.23 8.57 17.24; C105 3.71 8.74 19.09; C106 2.42 9.04 19.52; C107 2.19 9.32 20.86; C108 3.24 9.26 21.77; C109 4.52 8.93 21.35; C110 4.76 8.68 20.01; H111 1.62 9.08 18.79; H112 1.20 9.61 21.18; H113 3.05 9.48 22.82; H114 5.32 8.85 22.07; H115 5.75 8.40 19.67", "the surface after the step": "O57 2.79 8.57 12.86; Al72 2.89 8.34 14.64; O75 3.44 6.63 14.76; O81 1.16 8.16 15.25; Al82 5.00 10.69 14.37; O84 3.76 9.73 15.12"}, "notes_on_the_results": {"doubts": ["At the saddle none of the step's own bonds is clearly forming or breaking: each is either well beyond a bond's length or little changed by the unstable mode, in which H101 moves most. So it's either a very loose saddle or that of another motion on the way, such as a group's turning. Values that rest on it are this path's, and a better path may lie lower."]}}], "other_sorts_that_were_searched": [{"sort": "loss of its tail with a proton of the face's", "equation": "C₇H₅O₂* + H* → C₆H₆ + CO₂*", "outcome": "The potential ranked it behind those above, so DFT didn't follow it."}], "rates": {"about": "Rates are by transition-state theory, from each named method's energies on r²SCAN+rVV10's structures, with a value for each temperature. The spread is the range of the methods' logarithms. rev-vdW-DF2 and optB88-vdW are close kin, so their agreement shows little. Gases are ideal, with their translation, rigid rotation, symmetry number and spin. Calculated vibrations are r²SCAN+rVV10's harmonic ones, of the whole molecule and of the surface's light atoms that it engages. A small imaginary one counts as real, and any under 50 cm⁻¹ is raised to that. Every site is taken to cover 0.2 nm², to match the calculated one, to ignore its neighbours and to trap each molecule that strikes it while it's empty. Desorption follows from that by detailed balance. “At once” marks a constant over kT/h, about 10¹³ s⁻¹, where this theory fails and no spread is given. A reaction's rate is how fast an unreacted site is converted for good, if that were its only reaction. A layer's group that leaves as a molecule counts as lost only once it's in the gas. Tunnelling, other conformers and a weakly bound molecule's free gliding are left out, so the spread isn't the whole error. These are single steps on an ideal face, and not rates of growth.", "celsius": [150, 250, 350, 450], "reactions": [{"equation": "C₇H₅O₂* + H* → PhCOOH", "vibrations": "calculated", "over_its_transition_state": {"log10_prefactor_per_second_at_250_C": 13.4, "arrhenius_activation_energy_eV_at_250_C": {"r²SCAN+rVV10": 1.22, "rev-vdW-DF2": 1.22, "optB88-vdW": 1.19, "HSE06-D3(BJ)": 1.28, "ωB97M-V": 1.17}, "log10_rate_constant_per_second": {"r²SCAN+rVV10": [-1.1, 1.7, 3.6, 4.9], "rev-vdW-DF2": [-1.1, 1.7, 3.6, 5.0], "optB88-vdW": [-0.7, 2.0, 3.8, 5.1], "HSE06-D3(BJ)": [-1.8, 1.1, 3.1, 4.5], "ωB97M-V": [-0.5, 2.2, 4.0, 5.3], "spread": [1.3, 1.1, 0.9, 0.8]}}, "log10_reverse_rate_constant_per_second": {"r²SCAN+rVV10": [11.1, 11.5, 11.8, 12.0], "rev-vdW-DF2": [11.1, 11.5, 11.8, 12.0], "optB88-vdW": [11.2, 11.6, 11.8, 12.0], "HSE06-D3(BJ)": [11.2, 11.6, 11.9, 12.1], "ωB97M-V": [11.3, 11.7, 11.9, 12.1], "spread": [0.2, 0.2, 0.1, 0.1]}, "desorption_of_its_by_product": {"log10_rate_constant_per_second": {"r²SCAN+rVV10": ["at once", "at once", "at once", "at once"], "rev-vdW-DF2": ["at once", "at once", "at once", "at once"], "optB88-vdW": [11.7, "at once", "at once", "at once"], "HSE06-D3(BJ)": ["at once", "at once", "at once", "at once"], "ωB97M-V": [11.7, "at once", "at once", "at once"]}}, "log10_rate_per_site_per_second": {"r²SCAN+rVV10": [-1.1, 1.7, 3.6, 4.9], "rev-vdW-DF2": [-1.1, 1.7, 3.6, 5.0], "optB88-vdW": [-0.8, 2.0, 3.8, 5.1], "HSE06-D3(BJ)": [-1.8, 1.1, 3.1, 4.5], "ωB97M-V": [-0.6, 2.1, 4.0, 5.3], "spread": [1.2, 1.0, 0.9, 0.8]}}]}, "notes_on_the_results": {"doubts": ["The layer is crowded, in that its weakest molecule gains 0.3 eV less than a lone one in r²SCAN+rVV10. Any one molecule's loss can relieve that, so a fast loss may only thin the layer."]}, "run_times": ["r²SCAN+rVV10 relaxation, with the learned potential PET-MAD choosing the steps, 2 runs (156 to 171 atoms): 126 to 151 s each on 16 vCPUs (AMD EPYC, Intel Xeon).", "r²SCAN+rVV10 single point, with a search for lower electronic states, 7 runs (156 to 171 atoms): 76 to 173 s each on 16 vCPUs (AMD EPYC, Intel Xeon).", "search for the step's paths with the learned potential PET-MAD and D3(BJ), 2 runs (171 atoms): 4,415 to 8,103 s each on 32 vCPUs (AMD EPYC, Intel Xeon).", "r²SCAN+rVV10 search for saddles and their ends in the DFT code, with the learned potential PET-MAD choosing the steps (171 atoms): 631 s on 16 vCPUs (AMD EPYC).", "r²SCAN+rVV10 relaxation of a molecule in the DFT code, with the learned potential PET-MAD choosing the steps (15 atoms): 22 s on 8 vCPUs (AMD EPYC).", "r²SCAN+rVV10 single point of a molecule in the DFT code, with a search for lower electronic states (15 atoms): 95 s on 8 vCPUs (Intel Xeon).", "rev-vdW-DF2 single point of a molecule in the DFT code, with a search for lower electronic states (15 atoms): 46 s on 8 vCPUs (Intel Xeon).", "optB88-vdW single point of a molecule in the DFT code, with a search for lower electronic states (15 atoms): 38 s on 8 vCPUs (Intel Xeon).", "HSE06-D3(BJ) single point of a molecule in the DFT code, with a search for lower electronic states (15 atoms): 21 s on 16 vCPUs (AMD EPYC).", "ωB97M-V single point of a molecule in the DFT code, with a search for lower electronic states (15 atoms): 192 s on 16 vCPUs (Intel Xeon).", "rev-vdW-DF2 single point, with a search for lower electronic states (171 atoms): 63 s on 16 vCPUs (AMD EPYC).", "optB88-vdW single point, with a search for lower electronic states (171 atoms): 68 s on 16 vCPUs (Intel Xeon).", "HSE06-D3(BJ) single point, with a search for lower electronic states (171 atoms): 214 s on 16 vCPUs (Intel Xeon).", "ωB97M-V single point, with a search for lower electronic states (171 atoms): 702 s on 16 vCPUs (AMD EPYC).", "rev-vdW-DF2 single points on 3 structures in the DFT code, with a search for lower electronic states (171 atoms): 131 s on 16 vCPUs (AMD EPYC).", "optB88-vdW single points on 3 structures in the DFT code, with a search for lower electronic states (171 atoms): 191 s on 16 vCPUs (Intel Xeon).", "HSE06-D3(BJ) single points on 3 structures in the DFT code, with a search for lower electronic states (171 atoms): 498 s on 16 vCPUs (AMD EPYC).", "ωB97M-V single points on 3 structures in the DFT code, with a search for lower electronic states (171 atoms): 1,644 s on 16 vCPUs (AMD EPYC).", "r²SCAN+rVV10 force constants by finite differences in the DFT code, 7 runs (156 to 171 atoms): 62 to 668 s each on 16 vCPUs (AMD EPYC, Intel Xeon).", "r²SCAN+rVV10 force constants by finite differences in the DFT code (15 atoms): 822 s on 8 vCPUs (Intel Xeon)."]}